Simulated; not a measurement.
{"material": "amorphous SiO₂/largely crystalline HfO₂ with an oxide layer of 75% Be and 25% Mg", "family": "dipole layers between amorphous silica and largely crystalline hafnia", "design": {"dopant": "Be", "codopant": "Mg", "share": 25}, "added_cations_1e14_per_cm2": {"Be": 5.44, "Mg": 1.81}, "method": "Learned potentials made this structure. NEP89 quenched the two films, and PET-MAD relaxed them, and then, with every mass set to 25 u, melted the middle of the stack at 5000 K, held it at 3200 K for 4.5 ps, cooled it to 1400 K in 9 ps and then to 100 K, and relaxed it. r²SCAN at 500 eV (PAW, Γ point, dipole correction) then relaxed it for up to 12 steps, towards 0.12 eV/Å. Atoms tagged 0 stayed where the potentials put them, and those tagged 2 moved as one body. The undoped stacks' and crystalline oxides' values were calculated beforehand in the DFT code, with the same PAW files. A threshold shift is the vacuum step of a blank, which is the same stack with a layer of HfO₂, less this stack's.", "check_against_measurements": "This method missed its check: for six elements, differences between mean shifts were 0.32 V off, where 0.25 was allowed and predicting no change gives 0.44. That supports a large change's direction, and not its size. The other quantities are unchecked. No measured shift was compared for Be.", "limits": "There is no silicon channel, gate metal or fixed charge, and the layer was put at the interface by hand. The potentials have no explicit long-range electrostatics. PET-MAD's energies favour large dipoles more than r²SCAN's do, so it probably exaggerates differences between layers. The slab's free faces can set its gap. The melt's height is fixed by an assumed volume for each oxide, which the added thickness mostly repeats.", "note": "This is one small glass. Its step scatters from glass to glass by 0.6 to 1.2 V, depending on the layer, so only the mean of many is a prediction. A state's shares are as the DFT code divides it among the atoms, and another division would give other shares.", "zero_of_the_shifts": "The blank only adds HfO₂ to HfO₂, which should shift nothing, yet its vacuum step lies 0.26 ± 0.05 V from that of the stack with no layer, for an unknown cause. So the zero of these shifts is unsure by about that much, and those from the blank were mostly more negative than the measured ones.", "threshold_shift_of_all_cells_V": {"mean": 0.016, "standard_error": 0.08, "cells": 127, "mean_from_the_stack_with_no_layer": 0.277}, "r2SCAN": {"vacuum_step_hafnia_less_silica_eV": -0.653, "slab_gap_eV": 4.395, "highest_filled_state_shares": {"Si": 0.0, "O": 0.95, "Hf": 0.05, "Be": 0.0, "Mg": 0.0}, "lowest_empty_state_shares": {"Si": 0.01, "O": 0.37, "Hf": 0.61, "Be": 0.01, "Mg": 0.0}, "threshold_shift_V": -1.26, "largest_force_left_eV_per_angstrom": 0.711, "dopants": {"Be": {"effective_coordination_number": 3.38, "oxygen_bond_angstrom": 1.586, "share_of_its_oxygens_on_Si": 0.4, "share_of_its_oxygens_on_Hf": 0.6}, "Mg": {"effective_coordination_number": 4.92, "oxygen_bond_angstrom": 2.085, "share_of_its_oxygens_on_Si": 0.44, "share_of_its_oxygens_on_Hf": 0.67}}, "Si_O_Si_bridges": 42, "oxygens_on_one_Si": 12, "O_O_bonds": 0}, "structure_from_the_learned_potentials": {"cell_angstrom": [10.5, 10.5, 28.0], "elements": "Si Si O O O O Si Si O Si Si Si O O Si O O O O O Si Si Si O Si Si O O Si Si O Si O O O O O Si Si O O O O O O O O O O O Si O Si O O O Si O O O Si O O O O O O O O Si Si O O O O O O O O Hf Hf O Hf Hf O O Hf O O Hf Hf O O O Hf O O O O O O O Hf O O Hf Hf Hf Hf O O Hf Hf O O O Hf Hf O O O O O O Hf O O Hf Hf O O O O Hf O O Hf O O O Hf O Hf O O O O O Be O O Be Be Be Be O Mg Mg Be O", "tags": "0101000101110111110101010110000011101111000110111011010110100001100110101222221122222221122112121212111111122221122122211121221212122111112211111111111111111111", "positions_angstrom": [[0.085, 1.847, 6.456], [1.03, 8.124, 9.471], [5.733, 1.923, 9.118], [1.426, 3.142, 11.772], [9.48, 2.924, 5.824], [9.494, 8.159, 6.396], [8.336, 3.964, 6.451], [10.23, 9.923, 11.226], [6.788, 7.422, 6.166], [3.015, 2.872, 11.458], [6.936, 1.929, 10.22], [3.492, 0.169, 12.647], [6.843, 3.628, 5.877], [4.924, 5.896, 14.95], [4.703, 8.228, 11.479], [6.952, 6.939, 13.642], [6.113, 8.978, 11.799], [9.037, 9.265, 10.288], [8.656, 5.58, 6.347], [9.503, 7.289, 13.611], [0.212, 9.227, 6.747], [10.497, 2.566, 11.348], [4.4, 2.756, 8.723], [9.269, 2.718, 12.505], [8.275, 7.118, 6.828], [8.843, 7.674, 9.869], [1.056, 9.034, 10.832], [4.267, 8.167, 5.384], [3.259, 9.254, 6.134], [3.869, 7.798, 8.503], [1.657, 8.867, 6.023], [5.261, 3.991, 6.138], [0.405, 2.332, 18.624], [4.64, 6.927, 12.462], [9.902, 9.85, 12.812], [4.216, 2.88, 5.513], [3.508, 9.236, 11.892], [6.377, 10.369, 12.579], [5.362, 7.14, 13.944], [3.553, 3.321, 9.986], [1.594, 2.156, 5.906], [10.28, 0.24, 6.26], [2.362, 7.375, 8.931], [4.691, 7.895, 9.896], [0.049, 1.006, 10.951], [8.092, 7.309, 8.448], [8.314, 1.583, 9.46], [6.737, 3.364, 13.64], [7.123, 3.381, 10.985], [3.715, 9.208, 7.705], [7.767, 3.664, 12.451], [8.12, 7.066, 11.181], [5.203, 6.975, 6.063], [9.71, 7.132, 16.346], [8.313, 3.641, 8.032], [7.345, 10.282, 13.875], [8.257, 6.672, 12.75], [0.012, 2.103, 8.057], [10.344, 7.032, 9.695], [4.516, 6.73, 7.503], [3.172, 1.799, 6.184], [5.078, 5.465, 5.438], [3.427, 1.845, 7.794], [3.825, 3.663, 12.59], [9.976, 3.52, 10.16], [3.462, 0.288, 5.627], [4.916, 3.97, 7.75], [4.998, 0.461, 13.174], [6.876, 0.885, 11.434], [9.313, 2.744, 8.925], [1.14, 4.358, 15.444], [0.502, 9.185, 8.365], [3.18, 2.108, 18.727], [4.364, 4.174, 20.803], [1.887, 2.418, 22.561], [4.696, 5.923, 22.615], [9.946, 2.416, 22.615], [1.888, 5.921, 22.561], [3.193, 1.271, 11.497], [9.327, 8.907, 17.014], [3.253, 9.42, 21.088], [7.136, 9.422, 22.559], [5.841, 7.669, 22.189], [0.59, 4.165, 22.19], [4.364, 0.671, 20.804], [1.836, 7.671, 20.602], [0.589, 7.667, 22.189], [3.299, 6.054, 18.898], [8.494, 5.071, 12.671], [0.592, 0.666, 22.19], [8.504, 9.419, 21.088], [5.028, 4.068, 17.057], [8.261, 9.276, 18.977], [9.616, 0.668, 20.803], [4.352, 6.02, 17.185], [7.086, 7.667, 20.602], [4.677, 8.032, 17.514], [1.887, 9.418, 22.561], [2.964, 9.422, 19.029], [7.138, 5.922, 22.562], [2.736, 4.147, 15.404], [8.939, 0.527, 17.313], [7.03, 4.085, 18.304], [2.475, 0.34, 13.876], [8.387, 2.505, 18.988], [1.962, 7.615, 18.428], [0.055, 4.51, 18.88], [3.253, 5.922, 21.088], [5.839, 0.669, 22.19], [4.695, 9.419, 22.614], [7.134, 2.418, 22.56], [4.61, 2.024, 17.219], [9.736, 2.25, 16.806], [9.947, 5.917, 22.612], [1.836, 4.17, 20.605], [5.619, 9.897, 18.711], [8.503, 2.416, 21.089], [8.504, 5.917, 21.087], [4.693, 2.423, 22.616], [4.986, 8.52, 14.602], [0.577, 6.339, 18.828], [6.286, 0.825, 16.618], [9.614, 4.165, 20.804], [0.831, 5.822, 14.803], [3.254, 2.422, 21.088], [7.086, 0.669, 20.603], [7.944, 3.356, 16.611], [5.838, 4.171, 22.191], [4.485, 3.942, 14.398], [7.084, 4.171, 20.605], [8.678, 5.28, 18.867], [1.836, 0.672, 20.603], [9.615, 7.668, 20.8], [6.513, 8.066, 18.493], [7.323, 8.555, 16.729], [8.925, 1.548, 14.817], [7.252, 0.722, 18.476], [0.89, 9.262, 17.553], [4.365, 7.671, 20.801], [9.946, 9.417, 22.614], [1.736, 0.809, 18.443], [6.176, 6.046, 18.197], [1.861, 10.088, 15.576], [5.924, 2.338, 18.68], [0.28, 3.231, 14.701], [1.022, 1.17, 16.433], [2.519, 6.96, 16.547], [3.417, 0.087, 16.889], [9.728, 2.501, 13.998], [9.744, 9.61, 15.166], [4.861, 2.256, 15.205], [4.216, 9.507, 18.004], [1.683, 7.072, 15.276], [10.32, 8.718, 13.929], [9.971, 6.619, 14.986], [1.316, 8.376, 14.576], [6.996, 2.144, 15.21], [6.217, 9.638, 15.518], [8.913, 0.042, 14.2], [0.424, 4.223, 16.916]]}, "structure_after_r2SCAN": {"cell_angstrom": [10.5, 10.5, 28.0], "elements": "Si Si O O O O Si Si O Si Si Si O O Si O O O O O Si Si Si O Si Si O O Si Si O Si O O O O O Si Si O O O O O O O O O O O Si O Si O O O Si O O O Si O O O O O O O O Si Si O O O O O O O O Hf Hf O Hf Hf O O Hf O O Hf Hf O O O Hf O O O O O O O Hf O O Hf Hf Hf Hf O O Hf Hf O O O Hf Hf O O O O O O Hf O O Hf Hf O O O O Hf O O Hf O O O Hf O Hf O O O O O Be O O Be Be Be Be O Mg Mg Be O", "tags": "0101000101110111110101010110000011101111000110111011010110100001100110101222221122222221122112121212111111122221122122211121221212122111112211111111111111111111", "positions_angstrom": [[0.085, 1.847, 6.456], [1.021, 8.093, 9.448], [5.733, 1.923, 9.118], [1.443, 3.035, 11.62], [9.48, 2.924, 5.824], [9.494, 8.159, 6.396], [8.336, 3.964, 6.451], [10.222, 9.741, 11.309], [6.788, 7.422, 6.166], [3.015, 2.679, 11.414], [6.968, 1.751, 10.141], [3.517, -0.065, 12.301], [6.843, 3.628, 5.877], [5.06, 5.381, 14.732], [4.794, 7.951, 11.378], [6.945, 7.008, 13.65], [6.188, 8.7, 11.718], [9.015, 9.08, 10.397], [8.656, 5.58, 6.347], [9.588, 6.704, 13.44], [0.212, 9.227, 6.747], [10.476, 2.446, 11.413], [4.4, 2.756, 8.723], [9.32, 2.634, 12.652], [8.275, 7.118, 6.828], [8.839, 7.519, 9.893], [1.073, 8.972, 10.815], [4.267, 8.167, 5.384], [3.259, 9.254, 6.134], [3.869, 7.798, 8.503], [1.657, 8.867, 6.023], [5.261, 3.991, 6.138], [0.667, 1.401, 18.423], [4.709, 6.638, 12.34], [9.976, 9.436, 12.875], [4.216, 2.88, 5.513], [3.567, 8.957, 11.661], [6.425, 10.152, 12.364], [5.302, 6.761, 13.886], [3.608, 3.287, 10.022], [1.594, 2.156, 5.906], [10.28, 0.24, 6.26], [2.362, 7.375, 8.931], [4.813, 7.704, 9.793], [-0.083, 0.858, 11.13], [8.092, 7.309, 8.448], [8.326, 1.521, 9.31], [6.768, 2.684, 13.722], [7.124, 3.079, 11.089], [3.715, 9.208, 7.705], [7.717, 3.289, 12.574], [8.142, 6.744, 11.139], [5.203, 6.975, 6.063], [9.968, 6.375, 16.124], [8.313, 3.641, 8.032], [7.348, 10.134, 13.695], [8.151, 6.41, 12.739], [0.012, 2.103, 8.057], [10.362, 6.964, 9.65], [4.516, 6.73, 7.503], [3.172, 1.799, 6.184], [5.078, 5.465, 5.438], [3.427, 1.845, 7.794], [3.834, 3.22, 12.682], [9.878, 3.41, 10.259], [3.462, 0.288, 5.627], [4.916, 3.97, 7.75], [5.018, 0.316, 12.744], [7.056, 0.535, 11.18], [9.313, 2.744, 8.925], [1.369, 3.71, 15.306], [0.502, 9.185, 8.365], [3.376, 1.207, 18.572], [4.556, 3.262, 20.625], [2.08, 1.507, 22.383], [4.888, 5.012, 22.437], [10.138, 1.505, 22.438], [2.08, 5.009, 22.384], [3.074, 1.059, 11.233], [9.415, 8.087, 16.896], [3.446, 8.509, 20.91], [7.328, 8.51, 22.382], [6.034, 6.758, 22.012], [0.782, 3.254, 22.013], [4.556, -0.24, 20.626], [2.028, 6.76, 20.424], [0.781, 6.756, 22.011], [3.388, 5.139, 18.7], [7.964, 4.822, 12.886], [0.784, -0.245, 22.013], [8.696, 8.508, 20.91], [5.341, 3.252, 16.668], [8.388, 8.393, 18.807], [9.808, -0.244, 20.625], [4.368, 5.168, 17.016], [7.279, 6.755, 20.424], [4.796, 7.115, 17.385], [2.08, 8.507, 22.383], [3.176, 8.528, 18.867], [7.33, 5.011, 22.384], [2.982, 3.782, 15.614], [8.974, -0.368, 17.112], [7.206, 3.264, 18.116], [2.538, -0.066, 13.563], [8.646, 1.605, 18.764], [1.996, 6.826, 18.313], [0.234, 3.597, 18.716], [3.445, 5.011, 20.91], [6.031, -0.242, 22.012], [4.888, 8.508, 22.437], [7.326, 1.507, 22.382], [4.759, 1.177, 17.067], [9.863, 1.325, 16.851], [10.139, 5.006, 22.435], [2.028, 3.258, 20.427], [5.77, 9.018, 18.535], [8.695, 1.505, 20.911], [8.696, 5.006, 20.91], [4.886, 1.512, 22.438], [4.844, 8.138, 14.582], [0.748, 5.382, 18.731], [6.425, 0.0, 16.392], [9.806, 3.254, 20.626], [0.979, 5.165, 14.615], [3.446, 1.51, 20.91], [7.278, -0.242, 20.426], [8.149, 2.521, 16.472], [6.031, 3.26, 22.014], [4.682, 3.235, 14.461], [7.276, 3.26, 20.427], [8.849, 4.411, 18.709], [2.029, -0.24, 20.425], [9.807, 6.757, 20.623], [6.603, 7.129, 18.365], [7.415, 7.543, 16.632], [9.293, 0.957, 14.717], [7.341, -0.17, 18.315], [0.786, 8.43, 17.86], [4.557, 6.76, 20.623], [10.138, 8.506, 22.437], [1.942, -0.187, 18.26], [6.22, 5.121, 18.103], [2.42, 9.431, 15.182], [6.125, 1.524, 18.49], [0.896, 2.566, 14.29], [1.165, 0.096, 16.214], [2.57, 6.424, 16.407], [3.624, -0.747, 16.829], [10.092, 1.976, 13.969], [9.137, 8.763, 14.994], [4.589, 1.408, 15.053], [4.395, 8.609, 17.822], [1.545, 6.505, 15.299], [10.187, 8.182, 13.934], [10.081, 5.89, 14.728], [1.2, 7.912, 14.629], [7.255, 1.346, 15.098], [6.716, 8.78, 15.222], [8.976, -0.478, 14.074], [0.506, 3.374, 16.678]]}, "run_times": ["melt and quench of 2 cells with the learned potential PET-MAD, 64 runs (160 atoms): 1,995 to 9,053 s each on 4 vCPUs (AMD EPYC, Intel Xeon).", "r²SCAN relaxation, 128 runs (160 atoms): 138 to 1,126 s each on 16 vCPUs (AMD EPYC, Intel Xeon).", "HSE06 single point, 4 runs (160 atoms): 583 to 738 s each on 16 vCPUs (Intel Xeon)."]}